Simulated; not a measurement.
{"material": "amorphous SiO₂/largely crystalline HfO₂ with an oxide layer of 75% Ti and 25% Pm", "family": "dipole layers between amorphous silica and largely crystalline hafnia", "design": {"dopant": "Ti", "codopant": "Pm", "share": 25}, "added_cations_1e14_per_cm2": {"Pm": 1.81, "Ti": 5.44}, "method": "Learned potentials made this structure. NEP89 quenched the two films, and PET-MAD relaxed them, and then, with every mass set to 25 u, melted the middle of the stack at 5000 K, held it at 3200 K for 4.5 ps, cooled it to 1400 K in 9 ps and then to 100 K, and relaxed it. r²SCAN in our DFT code at 500 eV (PAW, Γ point, dipole correction) then relaxed it for up to 12 steps, towards 0.12 eV/Å. Atoms tagged 0 stayed where the potentials put them, and those tagged 2 moved as one body. The undoped stacks' and crystalline oxides' values were calculated beforehand in our DFT code, with the same PAW files. A threshold shift is the vacuum step of a blank, which is the same stack with a layer of HfO₂, less this stack's. The learned potential is poor for open 4f shells, so it melted La in place of Pm, and only the DFT relaxation tells the two apart. There Pm is trivalent, with its 4f electrons held in the core, so their levels are left out of the gap.", "check_against_measurements": "This method missed its check: for six elements, differences between mean shifts were 0.32 V off, where 0.25 was allowed and predicting no change gives 0.44. That supports a large change's direction, and not its size. The other quantities are unchecked. No measured shift was compared for Pm. Measured with Ti alone, in other stacks: about +0.25 V for 1 nm of its oxide (Maeng et al., Applied Physics Letters 96, 082905, 2010).", "limits": "There is no silicon channel, gate metal or fixed charge, and the layer was put at the interface by hand. The potentials have no explicit long-range electrostatics. PET-MAD's energies favour large dipoles more than r²SCAN's do, so it probably exaggerates differences between layers. The slab's free faces can set its gap. The melt's height is fixed by an assumed volume for each oxide, which the added thickness mostly repeats.", "note": "This is one small glass. Its step scatters from glass to glass by 0.6 to 1.2 V, depending on the layer, so only the mean of many is a prediction. A state's shares are as our DFT code divides it among the atoms, and another division would give other shares.", "caution": "Some of these results are doubtful; see the notes after them.", "zero_of_the_shifts": "The blank only adds HfO₂ to HfO₂, which should shift nothing, yet its vacuum step lies 0.26 ± 0.05 V from that of the stack with no layer, for an unknown cause. So the zero of these shifts is unsure by about that much, and those from the blank were mostly more negative than the measured ones. This layer's mean shift is negative from the blank and positive from the stack with no layer, so the calculation doesn't show which way it moves a threshold.", "threshold_shift_of_all_cells_V": {"mean": -0.133, "standard_error": 0.073, "cells": 127, "mean_from_the_stack_with_no_layer": 0.135}, "r2SCAN": {"vacuum_step_hafnia_less_silica_eV": -0.899, "slab_gap_eV": 2.889, "highest_filled_state_shares": {"O": 0.95, "Si": 0.0, "Hf": 0.04, "Pm": 0.01, "Ti": 0.0}, "lowest_empty_state_shares": {"O": 0.22, "Si": 0.01, "Hf": 0.01, "Pm": 0.01, "Ti": 0.76}, "threshold_shift_V": -0.117, "largest_force_left_eV_per_angstrom": 0.094, "dopants": {"Pm": {"effective_coordination_number": 5.14, "oxygen_bond_angstrom": 2.322, "share_of_its_oxygens_on_Si": 0.27, "share_of_its_oxygens_on_Hf": 0.64}, "Ti": {"effective_coordination_number": 4.1, "oxygen_bond_angstrom": 1.861, "share_of_its_oxygens_on_Si": 0.25, "share_of_its_oxygens_on_Hf": 0.55}}, "Si_O_Si_bridges": 44, "oxygens_on_one_Si": 8, "O_O_bonds": 0}, "structure_from_the_learned_potentials": {"cell_angstrom": [10.5, 10.5, 29.0], "elements": "O Si O O O Si Si Si Si O O Si O O O O Si O O O O O O Si O Si O O O O O Si O O O O Si O O Si O O Si O Si Si O O O Si Si Si Si O Si Si O Si O O O Si Si O O O O O O O O O O Hf O O O Hf Hf Hf O O O Hf O O O O Hf Hf Hf Hf O Hf Hf O O O O O Hf Hf O O O Hf Hf Hf O O O O O O O Hf O O O O O O O Hf O O Hf Hf Hf O O Hf O O O O Hf O O O O O O Hf O O O O Pm O O O O O Ti Pm O O Ti Ti O Ti Ti Ti O O O", "tags": "10011101111111000001100011010111011110101011100001010001110100000111000122221112212121111111212211222121222122221112111221121212211122112211221211111111111111111111111", "positions_angstrom": [[3.322, 0.035, 9.797], [4.524, 10.298, 5.779], [1.972, 4.996, 6.325], [4.332, 9.074, 11.719], [10.429, 2.353, 10.335], [0.813, 3.237, 11.389], [3.104, 3.962, 6.896], [0.694, 8.711, 11.841], [5.839, 9.338, 11.018], [0.953, 7.99, 10.412], [10.387, 4.964, 14.678], [9.664, 3.922, 13.706], [6.297, 0.277, 11.524], [3.721, 1.012, 12.382], [4.598, 0.019, 7.417], [3.506, 0.895, 5.116], [0.924, 6.164, 6.791], [7.426, 4.479, 6.172], [9.435, 8.549, 8.489], [1.177, 8.135, 13.297], [4.639, 1.012, 15.026], [1.912, 10.171, 6.721], [0.801, 6.593, 8.36], [9.848, 1.529, 6.124], [9.551, 8.752, 11.94], [8.453, 7.592, 11.527], [3.828, 8.836, 5.555], [8.964, 1.224, 12.172], [4.62, 3.964, 6.228], [4.593, 3.625, 10.723], [4.1, 5.913, 10.536], [10.335, 7.464, 9.343], [3.237, 8.404, 8.074], [10.056, 10.266, 14.388], [6.989, 8.218, 11.27], [5.749, 5.134, 12.691], [3.247, 10.268, 11.41], [7.57, 10.186, 7.373], [9.902, 2.407, 14.249], [2.565, 8.672, 6.599], [1.661, 10.03, 11.751], [9.697, 3.078, 6.53], [9.143, 1.018, 13.823], [6.858, 5.182, 10.484], [5.369, 5.049, 11.133], [2.15, 1.126, 5.999], [9.974, 0.565, 7.437], [9.91, 5.659, 6.407], [6.497, 2.114, 6.76], [3.365, 4.514, 9.976], [7.138, 0.727, 6.189], [8.975, 1.643, 10.608], [8.919, 4.444, 6.878], [8.658, 4.427, 8.497], [4.135, 9.626, 8.702], [7.374, 4.089, 9.405], [5.496, 9.148, 9.428], [7.168, 5.524, 13.428], [6.092, 4.233, 8.375], [4.814, 8.348, 16.275], [2.488, 2.455, 6.895], [8.942, 10.105, 8.255], [6.124, 3.7, 6.831], [1.508, 7.546, 6.117], [8.492, 1.073, 5.344], [7.762, 2.718, 10.231], [8.791, 0.313, 9.706], [9.16, 6.801, 10.27], [3.309, 4.565, 8.361], [6.03, 0.002, 5.243], [0.724, 1.404, 5.266], [1.92, 4.108, 10.57], [3.594, 2.802, 22.066], [5.344, 3.919, 22.347], [0.098, 5.329, 21.865], [5.338, 5.29, 23.816], [10.483, 1.784, 18.143], [7.143, 0.306, 19.749], [6.999, 5.722, 19.837], [7.097, 1.336, 23.457], [7.095, 0.079, 21.875], [7.181, 1.752, 18.231], [1.843, 0.04, 23.829], [5.473, 2.906, 18.55], [7.092, 8.053, 22.058], [5.283, 9.415, 20.176], [2.046, 1.469, 19.55], [1.886, 6.764, 20.041], [1.776, 8.21, 18.567], [3.706, 0.332, 19.759], [0.074, 5.66, 19.796], [1.66, 3.029, 18.204], [3.583, 5.33, 21.866], [8.829, 2.918, 18.622], [8.848, 3.918, 22.35], [8.841, 5.292, 23.817], [1.794, 4.198, 20.115], [7.101, 4.264, 18.469], [8.85, 0.04, 23.827], [5.345, 0.041, 23.83], [5.342, 9.171, 22.357], [3.527, 5.468, 19.74], [3.592, 0.078, 21.873], [5.288, 4.231, 20.216], [0.097, 2.803, 22.068], [3.588, 6.581, 23.451], [1.845, 3.92, 22.354], [0.11, 0.347, 19.704], [0.096, 0.08, 21.869], [0.091, 8.054, 22.061], [5.348, 2.483, 23.876], [1.837, 7.733, 23.88], [5.383, 1.516, 20.123], [3.449, 9.472, 18.168], [6.69, 6.039, 14.842], [3.596, 1.333, 23.457], [5.417, 3.861, 16.497], [5.211, 6.769, 19.894], [2.57, 2.076, 16.447], [1.847, 2.482, 23.884], [5.343, 7.73, 23.879], [6.678, 6.722, 17.858], [1.841, 9.468, 20.234], [7.09, 6.583, 23.446], [3.763, 5.738, 15.279], [7.087, 5.329, 21.861], [5.278, 8.245, 18.391], [8.843, 9.171, 22.353], [0.097, 1.332, 23.457], [8.878, 1.472, 20.069], [0.373, 6.757, 18.009], [7.146, 5.189, 16.547], [7.099, 2.804, 22.063], [8.838, 7.733, 23.878], [3.453, 6.83, 17.97], [8.767, 6.694, 19.723], [1.841, 9.171, 22.354], [3.59, 8.054, 22.067], [1.754, 4.472, 16.577], [3.61, 3.928, 18.286], [1.841, 5.291, 23.827], [8.846, 2.483, 23.884], [8.861, 9.501, 20.137], [0.091, 6.585, 23.45], [8.902, 6.401, 16.396], [3.533, 3.258, 14.228], [8.201, 6.54, 12.722], [2.277, 0.069, 14.738], [6.036, 1.794, 13.154], [1.798, 8.228, 16.126], [10.476, 4.284, 18.305], [1.513, 2.328, 12.538], [4.454, 1.221, 17.892], [6.862, 9.47, 18.197], [3.659, 0.576, 16.379], [8.824, 8.214, 17.884], [8.008, 4.104, 13.574], [0.281, 9.53, 18.169], [3.454, 7.265, 16.154], [2.709, 1.742, 13.765], [7.653, 0.94, 14.366], [1.064, 9.262, 14.728], [3.537, 4.063, 15.953], [10.248, 5.169, 16.508], [8.889, 4.193, 20.265], [10.255, 4.163, 12.198], [8.775, 3.912, 16.586]]}, "structure_after_r2SCAN": {"cell_angstrom": [10.5, 10.5, 29.0], "elements": "O Si O O O Si Si Si Si O O Si O O O O Si O O O O O O Si O Si O O O O O Si O O O O Si O O Si O O Si O Si Si O O O Si Si Si Si O Si Si O Si O O O Si Si O O O O O O O O O O Hf O O O Hf Hf Hf O O O Hf O O O O Hf Hf Hf Hf O Hf Hf O O O O O Hf Hf O O O Hf Hf Hf O O O O O O O Hf O O O O O O O Hf O O Hf Hf Hf O O Hf O O O O Hf O O O O O O Hf O O O O Pm O O O O O Ti Pm O O Ti Ti O Ti Ti Ti O O O", "tags": "10011101111111000001100011010111011110101011100001010001110100000111000122221112212121111111212211222121222122221112111221121212211122112211221211111111111111111111111", "positions_angstrom": [[3.305, 0.054, 9.771], [4.524, 10.298, 5.779], [1.972, 4.996, 6.325], [4.264, 9.127, 11.725], [10.366, 2.336, 10.322], [0.703, 3.276, 11.359], [3.104, 3.962, 6.896], [0.641, 8.757, 11.817], [5.782, 9.38, 11.04], [0.928, 7.965, 10.434], [10.147, 5.132, 14.551], [9.481, 4.007, 13.628], [6.209, 0.332, 11.528], [3.615, 1.081, 12.356], [4.598, 0.019, 7.417], [3.506, 0.895, 5.116], [0.924, 6.164, 6.791], [7.426, 4.479, 6.172], [9.435, 8.549, 8.489], [1.097, 8.26, 13.307], [4.46, 1.149, 14.935], [1.912, 10.171, 6.721], [0.801, 6.593, 8.36], [9.848, 1.529, 6.124], [9.501, 8.788, 11.889], [8.404, 7.628, 11.493], [3.828, 8.836, 5.555], [8.855, 1.249, 12.161], [4.62, 3.964, 6.228], [4.518, 3.639, 10.718], [4.023, 5.93, 10.485], [10.321, 7.457, 9.345], [3.237, 8.404, 8.074], [9.853, 10.36, 14.365], [6.941, 8.27, 11.283], [5.612, 5.234, 12.637], [3.186, 10.321, 11.388], [7.57, 10.186, 7.373], [9.728, 2.516, 14.225], [2.565, 8.672, 6.599], [1.592, 10.082, 11.683], [9.697, 3.078, 6.53], [8.96, 1.128, 13.812], [6.807, 5.176, 10.481], [5.292, 5.076, 11.081], [2.15, 1.126, 5.999], [9.974, 0.565, 7.437], [9.91, 5.659, 6.407], [6.497, 2.114, 6.76], [3.287, 4.523, 9.971], [7.138, 0.727, 6.189], [8.907, 1.64, 10.599], [8.919, 4.444, 6.878], [8.658, 4.427, 8.497], [4.135, 9.626, 8.702], [7.363, 4.1, 9.403], [5.478, 9.155, 9.446], [7.041, 5.603, 13.348], [6.092, 4.233, 8.375], [4.642, 8.578, 16.154], [2.488, 2.455, 6.895], [8.942, 10.105, 8.255], [6.124, 3.7, 6.831], [1.508, 7.546, 6.117], [8.492, 1.073, 5.344], [7.711, 2.716, 10.202], [8.753, 0.303, 9.702], [9.114, 6.815, 10.247], [3.309, 4.565, 8.361], [6.03, 0.002, 5.243], [0.724, 1.404, 5.266], [1.828, 4.133, 10.538], [3.399, 3.121, 21.944], [5.149, 4.238, 22.226], [-0.098, 5.648, 21.744], [5.142, 5.608, 23.695], [10.3, 2.074, 18.034], [6.952, 0.602, 19.621], [6.79, 6.032, 19.734], [6.902, 1.655, 23.335], [6.9, 0.398, 21.753], [6.982, 2.055, 18.129], [1.648, 0.358, 23.707], [5.29, 3.217, 18.454], [6.896, 8.372, 21.936], [5.086, 9.726, 20.028], [1.865, 1.765, 19.417], [1.713, 7.066, 19.934], [1.579, 8.497, 18.439], [3.519, 0.638, 19.646], [-0.108, 5.946, 19.682], [1.465, 3.326, 18.085], [3.387, 5.648, 21.744], [8.643, 3.205, 18.514], [8.652, 4.236, 22.229], [8.646, 5.611, 23.696], [1.599, 4.499, 19.978], [6.924, 4.564, 18.38], [8.654, 0.359, 23.705], [5.149, 0.359, 23.709], [5.146, 9.489, 22.236], [3.334, 5.777, 19.62], [3.396, 0.397, 21.752], [5.094, 4.553, 20.097], [-0.099, 3.121, 21.946], [3.392, 6.9, 23.329], [1.65, 4.239, 22.232], [-0.082, 0.629, 19.57], [-0.099, 0.399, 21.748], [-0.105, 8.373, 21.939], [5.153, 2.801, 23.755], [1.642, 8.052, 23.759], [5.182, 1.833, 20.024], [3.25, 9.792, 17.996], [6.557, 6.207, 14.723], [3.4, 1.652, 23.335], [5.251, 4.144, 16.415], [5.013, 7.086, 19.772], [2.422, 2.311, 16.331], [1.652, 2.801, 23.762], [5.147, 8.049, 23.757], [6.522, 7.037, 17.766], [1.651, 9.773, 20.096], [6.894, 6.902, 23.325], [3.59, 5.958, 15.168], [6.892, 5.647, 21.74], [5.119, 8.543, 18.252], [8.647, 9.489, 22.232], [-0.099, 1.65, 23.336], [8.688, 1.758, 19.948], [0.18, 7.064, 17.937], [6.998, 5.486, 16.472], [6.903, 3.122, 21.942], [8.642, 8.051, 23.756], [3.27, 7.106, 17.859], [8.576, 6.982, 19.641], [1.645, 9.489, 22.232], [3.395, 8.372, 21.945], [1.56, 4.708, 16.438], [3.42, 4.215, 18.155], [1.646, 5.609, 23.706], [8.65, 2.802, 23.762], [8.671, 9.788, 20.016], [-0.105, 6.903, 23.329], [8.746, 6.686, 16.331], [3.461, 3.432, 14.141], [8.141, 6.56, 12.665], [2.077, 0.27, 14.713], [5.853, 1.816, 13.124], [1.619, 8.436, 16.088], [10.284, 4.576, 18.176], [1.402, 2.415, 12.539], [4.306, 1.506, 17.791], [6.719, 9.743, 18.081], [3.486, 0.788, 16.345], [8.644, 8.449, 17.905], [7.822, 4.151, 13.484], [0.049, 9.795, 18.04], [3.284, 7.487, 16.041], [2.63, 1.889, 13.749], [7.472, 1.072, 14.353], [0.893, 9.436, 14.691], [3.394, 4.282, 15.845], [10.067, 5.417, 16.374], [8.724, 4.484, 20.147], [10.104, 4.193, 12.123], [8.577, 4.178, 16.47]]}, "notes_on_the_results": {"known_limit": "Where our DFT code holds a lanthanide's 4f shell in the core, it uses pslibrary's PAW files with an added f projector. That projector was set by agreement with VASP, so a repeat in VASP isn't wholly independent. "}, "run_times": ["melt and quench of 2 cells with the learned potential PET-MAD, 64 runs (167 atoms): 2,032 to 8,424 s each on 4 vCPUs (AMD EPYC, Intel Xeon).", "r²SCAN relaxation in our DFT code, 128 runs (167 atoms): 123 to 1,285 s each on 16 vCPUs (AMD EPYC, Intel Xeon).", "HSE06 single point in our DFT code, 4 runs (167 atoms): 502 to 1,219 s each on 16 vCPUs (AMD EPYC, Intel Xeon)."]}